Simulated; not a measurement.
{"formula": "RbMgBi", "space_group": "P4/nmm", "property": "effective masses", "method": {"name": "r²SCAN+rVV10 without spin–orbit coupling or phonons, as the bare bands' conductivity masses, averaged over each edge's carriers at 300 K", "program": "The DFT code and BoltzTraP2 26.3.1", "known_error": "In our tests on two lead chalcogenides, of whose gaps spin–orbit coupling takes much, masses without it were about four times the measured ones or more."}, "notes": ["A carrier's mass is the harmonic mean over directions.", "The distance to the next band is the least at one k-point, among the states within 0.1 eV of the edge.", "Spin–orbit coupling splits a degenerate valence top, and can make the holes' density-of-states mass lighter.", "The remaining notes are on the crystal's structure and ground state.", "The ground state's two gaps alone don't show whether spin–orbit coupling has inverted the bands.", "Without spin–orbit coupling, the gap in r²SCAN+rVV10 of a compound of Pb, Bi or Po can be far wider than the real one, as it is in PbTe and Bi₂Te₃.", "With spin–orbit coupling a gap in r²SCAN+rVV10 is usually too narrow, unless the bands are inverted, so it needn't be nearer the real one than the gap without."], "caution": "Some of these results are doubtful; see the notes after them.", "structure": {"origin_choice": 2, "cell": {"a": 4.945, "c": 8.63}, "sites": [["Rb", "2c", 0.25, 0.25, 0.352], ["Mg", "2a", 0.75, 0.25, 0], ["Bi", "2c", 0.25, 0.25, 0.8043]], "relaxed_in": "r²SCAN+rVV10", "starting_structure": "a calculated one, made by putting other elements into a structure from the Materials Project or the Crystallography Open Database and relaxing it with the learned potential PET-OMat"}, "values": {"electron_mass_mₑ": 0.1, "electron_masses_by_direction_mₑ": {"in the ab plane": 0.097, "along c": 0.12}, "electron_density_of_states_mass_mₑ": 0.1, "effective_density_of_conduction_states_at_300_K_per_cm3": 7.9e+17, "conduction_bottom_at": "Γ", "distance_to_the_next_conduction_band_eV": 0.43, "hole_mass_mₑ": 0.53, "hole_masses_by_direction_mₑ": {"in the ab plane": 0.37, "along c": 6.7}, "hole_density_of_states_mass_mₑ": 1.9, "effective_density_of_valence_states_at_300_K_per_cm3": 6.5e+19, "valence_top_at": "Z", "distance_to_the_next_valence_band_eV": 0.0}, "ground_state": {"method": "r²SCAN+rVV10", "program": "dft", "energy_above_hull_meV_per_atom": 0, "magnetic_order": "none"}, "notes_on_the_results": {"notes": ["Spin–orbit coupling, which is left out, takes much of HSE06's gap, so the real masses may be far from these, and even several times lighter.", "Two bands meet at the valence top, to within 5 meV.", "Spin–orbit coupling may invert these bands, which would make these masses false."]}, "run_times": {"this_property": ["r²SCAN+rVV10 single point with band energies, 2 runs (6 atoms, 100 k-points): 7 s (bands at 1 k-point) and 9 s (bands at 40 k-points) on 4 vCPUs (Intel Xeon).", "r²SCAN+rVV10 single point with band energies, 5 runs (6 atoms, 100 k-points): from 4 s (bands at 251 k-points) to 10 s (bands at 320 k-points) on 16 vCPUs, summing to 36 s.", "BoltzTraP2, band interpolation and Boltzmann transport (6 atoms, 4 bands, 640 irreducible k-points): 16 s on 4 vCPUs (AMD EPYC).", "Together these used 12 vCPU-minutes."]}}